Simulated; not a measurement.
{"formula": "CuHg(SeO3)2", "space_group": "P2_1/c", "property": "magnetic order and moments", "units": {"net spin moment": "μB per formula unit", "spin moment of Cu": "μB"}, "notes": ["An atom's calculated moment is the spin within a sphere whose radius is about 0.4 of its shortest bond. That isn't what is measured: in an ionic crystal it leaves out part of the ion's spin, a tenth in one test. So no difference from a measured moment is worked out.", "The measured volume is a single paper's, mostly at room temperature, and other papers' can differ from it by 1 or 2%.", "A ground state's magnetic order is among collinear orders.", "A ground state's net spin moment is of the spins alone.", "A ground state's spin moment of Cu is of the spin within an atomic sphere.", "A hybrid's magnetic order is among a few collinear orders from r²SCAN's search.", "The starting structure is a measured one from the Crystallography Open Database, with 40 atoms in the primitive cell.", "The ground states with a U are in r²SCAN+U (U = 3 eV on Cu).", "Each ground state has the lowest of a few collinear magnetic orders, which needn't be the real crystal's.", "A method without structure_from relaxed the crystal itself. Its time sums all of its runs on this crystal, with any search of magnetic orders. A method with structure_from starts from that ground state, whose runs its time leaves out, and so does one with relaxed_again_from, which then relaxes the crystal by its own method. Runs on elements and free atoms, which many crystals share, are mostly left out too. Machines differ, so like runs' times can differ severalfold. K-points are counted before symmetry."], "caution": "Some of these results are doubtful; see the notes after them.", "calculated": {"the local density approximation": [{"method": "LDA", "program": "our DFT code", "qualified_as": {"net spin moment": "in its own antiferromagnetic order"}, "values": {"magnetic order": "antiferromagnetic", "net spin moment": 0.0, "spin moment of Cu": 0.57}, "volume_above_measured_percent": -5.4, "vCPU_hours": 4.4, "longest_run": "Our DFT code, LDA single point with band energies (80 atoms, 42 k-points, bands at 29 k-points, spin-polarised): 3.1 min on 16 vCPUs (Intel Xeon)"}], "GGAs": [{"method": "AM05", "program": "VASP 6.6.1", "qualified_as": {"magnetic order": "undecided", "net spin moment": "in its own antiferromagnetic order"}, "caution": "Some of these results are doubtful; see the notes after them.", "values": {"magnetic order": "antiferromagnetic", "net spin moment": 0.0, "spin moment of Cu": 0.56}, "volume_above_measured_percent": 28.7}, {"method": "BLYP", "program": "our DFT code", "qualified_as": {"net spin moment": "in its own antiferromagnetic order"}, "caution": "Some of these results are doubtful; see the notes after them.", "values": {"magnetic order": "antiferromagnetic", "net spin moment": 0.0, "spin moment of Cu": 0.57}, "volume_above_measured_percent": 205.8, "vCPU_hours": 25, "longest_run": "Our DFT code, BLYP relaxation (80 atoms, 12 k-points, spin-polarised, 27 steps): 19 min on 16 vCPUs (Intel Xeon)"}, {"method": "PBE", "program": "VASP 6.6.1", "qualified_as": {"net spin moment": "in its own antiferromagnetic order"}, "caution": "Some of these results are doubtful; see the notes after them.", "values": {"magnetic order": "antiferromagnetic", "net spin moment": 0.0, "spin moment of Cu": 0.58}, "volume_above_measured_percent": 23.5}, {"method": "PBE", "program": "our DFT code", "qualified_as": {"net spin moment": "in its own antiferromagnetic order"}, "caution": "Some of these results are doubtful; see the notes after them.", "values": {"magnetic order": "antiferromagnetic", "net spin moment": 0.0, "spin moment of Cu": 0.58}, "volume_above_measured_percent": 22.8, "vCPU_hours": 7.2, "longest_run": "Our DFT code, PBE relaxation (80 atoms, 16 k-points, spin-polarised, 15 steps): 3.2 min on 16 vCPUs (AMD EPYC)"}, {"method": "PBEsol", "program": "our DFT code", "qualified_as": {"net spin moment": "in its own antiferromagnetic order"}, "values": {"magnetic order": "antiferromagnetic", "net spin moment": 0.0, "spin moment of Cu": 0.59}, "volume_above_measured_percent": 1.2, "vCPU_hours": 5.0, "longest_run": "Our DFT code, PBEsol single point with band energies (80 atoms, 36 k-points, bands at 74 k-points, spin-polarised): 5.9 min on 16 vCPUs (Intel Xeon)"}, {"method": "PBEsol", "program": "VASP 6.6.1", "qualified_as": {"net spin moment": "in its own antiferromagnetic order"}, "caution": "Some of these results are doubtful; see the notes after them.", "values": {"magnetic order": "antiferromagnetic", "net spin moment": 0.0, "spin moment of Cu": 0.58}, "volume_above_measured_percent": 1.3, "notes_on_the_results": {"notes": ["The order that is lowest in the list has no final run to set against this one, so the pattern of the opposed spins is in doubt."]}}, {"method": "revPBE", "program": "our DFT code", "qualified_as": {"net spin moment": "in its own antiferromagnetic order"}, "caution": "Some of these results are doubtful; see the notes after them.", "values": {"magnetic order": "antiferromagnetic", "net spin moment": 0.0, "spin moment of Cu": 0.58}, "volume_above_measured_percent": 65.9, "vCPU_hours": 8.5, "longest_run": "Our DFT code, revPBE relaxation (40 atoms, 36 k-points, spin-polarised, 17 steps): 5.7 min on 16 vCPUs (Intel Xeon)"}, {"method": "RPBE", "program": "our DFT code", "qualified_as": {"net spin moment": "in its own antiferromagnetic order"}, "caution": "Some of these results are doubtful; see the notes after them.", "values": {"magnetic order": "antiferromagnetic", "net spin moment": 0.0, "spin moment of Cu": 0.58}, "volume_above_measured_percent": 59.3, "vCPU_hours": 5.9, "longest_run": "Our DFT code, RPBE single point with band energies (40 atoms, 48 k-points, bands at 25 k-points, spin-polarised): 3.0 min on 16 vCPUs (Intel Xeon)"}], "GGAs with dispersion forces": [{"method": "BEEF-vdW", "program": "VASP 6.6.1", "qualified_as": {"net spin moment": "in its own antiferromagnetic order"}, "values": {"magnetic order": "antiferromagnetic", "net spin moment": 0.0, "spin moment of Cu": 0.59}, "volume_above_measured_percent": 12.9}, {"method": "optB86b-vdW", "program": "VASP 6.6.1", "qualified_as": {"net spin moment": "in its own antiferromagnetic order"}, "values": {"magnetic order": "antiferromagnetic", "net spin moment": 0.0, "spin moment of Cu": 0.58}, "volume_above_measured_percent": 1.3}, {"method": "optB88-vdW", "program": "VASP 6.6.1", "qualified_as": {"net spin moment": "in its own antiferromagnetic order"}, "values": {"magnetic order": "antiferromagnetic", "net spin moment": 0.0, "spin moment of Cu": 0.58}, "volume_above_measured_percent": 2.8}, {"method": "PBE+D3", "program": "our DFT code", "qualified_as": {"net spin moment": "in its own antiferromagnetic order"}, "values": {"magnetic order": "antiferromagnetic", "net spin moment": 0.0, "spin moment of Cu": 0.6}, "volume_above_measured_percent": 2.8, "vCPU_hours": 4.1, "longest_run": "Our DFT code, PBE+D3 single point with band energies (80 atoms, 36 k-points, bands at 89 k-points, spin-polarised): 3.2 min on 16 vCPUs (AMD EPYC)"}, {"method": "rev-vdW-DF2", "program": "VASP 6.6.1", "qualified_as": {"net spin moment": "in its own antiferromagnetic order"}, "values": {"magnetic order": "antiferromagnetic", "net spin moment": 0.0, "spin moment of Cu": 0.58}, "volume_above_measured_percent": 2.2}, {"method": "revPBE+D3", "program": "our DFT code", "qualified_as": {"net spin moment": "in its own antiferromagnetic order"}, "values": {"magnetic order": "antiferromagnetic", "net spin moment": 0.0, "spin moment of Cu": 0.6}, "volume_above_measured_percent": 2.3, "vCPU_hours": 4.4, "longest_run": "Our DFT code, revPBE+D3 single point with band energies (80 atoms, 36 k-points, bands at 89 k-points, spin-polarised): 3.2 min on 16 vCPUs (AMD EPYC)"}, {"method": "rVV10", "program": "VASP 6.6.1", "qualified_as": {"net spin moment": "in its own antiferromagnetic order"}, "values": {"magnetic order": "antiferromagnetic", "net spin moment": 0.0, "spin moment of Cu": 0.59}, "volume_above_measured_percent": 4.1}, {"method": "vdW-DF-cx", "program": "VASP 6.6.1", "qualified_as": {"net spin moment": "in its own antiferromagnetic order"}, "values": {"magnetic order": "antiferromagnetic", "net spin moment": 0.0, "spin moment of Cu": 0.58}, "volume_above_measured_percent": 0.3}, {"method": "vdW-DF2", "program": "VASP 6.6.1", "qualified_as": {"net spin moment": "in its own antiferromagnetic order"}, "values": {"magnetic order": "antiferromagnetic", "net spin moment": 0.0, "spin moment of Cu": 0.58}, "volume_above_measured_percent": 12.5}, {"method": "vdW-DF3-opt2", "program": "VASP 6.6.1", "qualified_as": {"net spin moment": "in its own antiferromagnetic order"}, "values": {"magnetic order": "antiferromagnetic", "net spin moment": 0.0, "spin moment of Cu": 0.58}, "volume_above_measured_percent": 1.1}], "meta-GGAs": [{"method": "LAK", "program": "VASP 6.6.1", "qualified_as": {"magnetic order": "undecided", "net spin moment": "in its own antiferromagnetic order"}, "values": {"magnetic order": "antiferromagnetic", "net spin moment": 0.0, "spin moment of Cu": 0.71}, "volume_above_measured_percent": 5.3}, {"method": "MS2", "program": "VASP 6.6.1", "qualified_as": {"net spin moment": "in its own antiferromagnetic order"}, "values": {"magnetic order": "antiferromagnetic", "net spin moment": 0.0, "spin moment of Cu": 0.69}, "volume_above_measured_percent": 2.9}, {"method": "revTPSS", "program": "VASP 6.6.1", "qualified_as": {"net spin moment": "in its own antiferromagnetic order"}, "values": {"magnetic order": "antiferromagnetic", "net spin moment": 0.0, "spin moment of Cu": 0.63}, "volume_above_measured_percent": 3.7}, {"method": "r²SCAN", "program": "our DFT code", "qualified_as": {"net spin moment": "in its own antiferromagnetic order"}, "values": {"magnetic order": "antiferromagnetic", "net spin moment": 0.0, "spin moment of Cu": 0.68}, "volume_above_measured_percent": 2.2, "vCPU_hours": 4.9, "longest_run": "Our DFT code, r²SCAN single point with band energies (80 atoms, 36 k-points, bands at 34 k-points, spin-polarised): 2.5 min on 16 vCPUs (AMD EPYC)"}, {"method": "r²SCAN", "program": "VASP 6.6.1", "qualified_as": {"net spin moment": "in its own antiferromagnetic order"}, "values": {"magnetic order": "antiferromagnetic", "net spin moment": 0.0, "spin moment of Cu": 0.67}, "volume_above_measured_percent": 2.1}, {"method": "r²SCAN+D3", "program": "our DFT code", "qualified_as": {"net spin moment": "in its own antiferromagnetic order"}, "values": {"magnetic order": "antiferromagnetic", "net spin moment": 0.0, "spin moment of Cu": 0.68}, "volume_above_measured_percent": -0.5, "vCPU_hours": 4.4, "longest_run": "Our DFT code, r²SCAN+D3 single point with band energies (80 atoms, 36 k-points, bands at 34 k-points, spin-polarised): 2.9 min on 16 vCPUs (Intel Xeon)"}, {"method": "r²SCAN+D4", "program": "our DFT code", "qualified_as": {"net spin moment": "in its own antiferromagnetic order"}, "values": {"magnetic order": "antiferromagnetic", "net spin moment": 0.0, "spin moment of Cu": 0.68}, "volume_above_measured_percent": -0.2, "vCPU_hours": 4.1, "longest_run": "Our DFT code, r²SCAN+D4 single point with band energies (80 atoms, 36 k-points, bands at 34 k-points, spin-polarised): 3.2 min on 16 vCPUs (Intel Xeon)"}, {"method": "r²SCAN+rVV10", "program": "our DFT code", "qualified_as": {"net spin moment": "in its own antiferromagnetic order"}, "values": {"magnetic order": "antiferromagnetic", "net spin moment": 0.0, "spin moment of Cu": 0.68}, "volume_above_measured_percent": -1.3, "vCPU_hours": 4.3, "longest_run": "Our DFT code, r²SCAN+rVV10 single point with band energies (80 atoms, 36 k-points, bands at 20 k-points, spin-polarised): 4.0 min on 16 vCPUs (Intel Xeon)"}, {"method": "SCAN", "program": "VASP 6.6.1", "qualified_as": {"magnetic order": "undecided"}, "values": {"magnetic order": "ferromagnetic", "net spin moment": 1.0, "spin moment of Cu": 0.7}, "volume_above_measured_percent": 1.3}], "functionals with a Hubbard U": [{"method": "r²SCAN+U", "program": "our DFT code", "qualified_as": {"net spin moment": "in its own antiferromagnetic order"}, "values": {"magnetic order": "antiferromagnetic", "net spin moment": 0.0, "spin moment of Cu": 0.71}, "volume_above_measured_percent": 2.1, "vCPU_hours": 13, "longest_run": "Our DFT code, r²SCAN+U search for the lowest filling of the orbitals (40 atoms, 4 k-points, spin-polarised, light settings): 11 min on 4 vCPUs (Intel Xeon)"}, {"method": "PBEsol with its own U and V", "program": "our DFT code", "structure_from": "r²SCAN", "calculation": "linear response for U and V", "magnetic_order_of_its_ground_state": "antiferromagnetic", "values": {"spin moment of Cu": 0.73}, "vCPU_hours": 56, "longest_run": "Our DFT code, PBEsol+U+V self-consistent Hubbard parameters by DFPT with ground states and bands (80 atoms, 2 k-points, 2-point q-mesh, spin-polarised): 56 min on 60 vCPUs (AMD EPYC)"}], "hybrid functionals": [{"method": "B3LYP", "program": "our DFT code", "qualified_as": {"magnetic order": "undecided", "net spin moment": "in its own antiferromagnetic order"}, "caution": "Some of these results are doubtful; see the notes after them.", "values": {"magnetic order": "antiferromagnetic", "net spin moment": 0.0, "spin moment of Cu": 0.72}, "volume_above_measured_percent": 23.3, "vCPU_hours": 27, "longest_run": "Our DFT code, B3LYP single point (80 atoms, 2 k-points, spin-polarised): 17 min on 32 vCPUs (Intel Xeon)"}, {"method": "HSE06", "program": "our DFT code", "qualified_as": {"net spin moment": "in its own antiferromagnetic order"}, "values": {"magnetic order": "antiferromagnetic", "net spin moment": 0.0, "spin moment of Cu": 0.75}, "volume_above_measured_percent": 6.9, "vCPU_hours": 15, "longest_run": "Our DFT code, HSE06 single point (80 atoms, 2 k-points, spin-polarised): 8.0 min on 32 vCPUs (AMD EPYC)"}, {"method": "HSE06+D3", "program": "our DFT code", "qualified_as": {"magnetic order": "undecided", "net spin moment": "in its own antiferromagnetic order"}, "values": {"magnetic order": "antiferromagnetic", "net spin moment": 0.0, "spin moment of Cu": 0.76}, "volume_above_measured_percent": -1.3, "vCPU_hours": 18, "longest_run": "Our DFT code, HSE06 single point with band energies (80 atoms, 4 k-points, bands at 2 k-points, spin-polarised): 7.7 min on 32 vCPUs (Intel Xeon)"}, {"method": "HSEsol", "program": "our DFT code", "qualified_as": {"magnetic order": "undecided", "net spin moment": "in its own antiferromagnetic order"}, "values": {"magnetic order": "antiferromagnetic", "net spin moment": 0.0, "spin moment of Cu": 0.75}, "volume_above_measured_percent": -0.5, "vCPU_hours": 94, "longest_run": "Our DFT code, HSEsol single point with band energies (80 atoms, 4 k-points, bands at 1 k-point, spin-polarised): 67 min on 32 vCPUs (AMD EPYC)"}, {"method": "PBE0", "program": "our DFT code", "qualified_as": {"magnetic order": "undecided", "net spin moment": "in its own antiferromagnetic order"}, "values": {"magnetic order": "antiferromagnetic", "net spin moment": 0.0, "spin moment of Cu": 0.76}, "volume_above_measured_percent": 5.6, "vCPU_hours": 19, "longest_run": "Our DFT code, PBE0 single point (80 atoms, 2 k-points, spin-polarised): 12 min on 32 vCPUs (AMD EPYC)"}, {"method": "r²SCAN0", "program": "our DFT code", "qualified_as": {"magnetic order": "undecided", "net spin moment": "in its own antiferromagnetic order"}, "values": {"magnetic order": "antiferromagnetic", "net spin moment": 0.0, "spin moment of Cu": 0.8}, "volume_above_measured_percent": 0.5, "vCPU_hours": 25, "longest_run": "Our DFT code, r²SCAN0 single point (40 atoms, 4 k-points, spin-polarised): 15 min on 16 vCPUs (Intel Xeon)"}, {"method": "r²SCANh", "program": "our DFT code", "qualified_as": {"net spin moment": "in its own antiferromagnetic order"}, "values": {"magnetic order": "antiferromagnetic", "net spin moment": 0.0, "spin moment of Cu": 0.73}, "volume_above_measured_percent": 1.5, "vCPU_hours": 15, "longest_run": "Our DFT code, r²SCANh single point (80 atoms, 2 k-points, spin-polarised): 7.9 min on 32 vCPUs (AMD EPYC)"}]}, "without_a_value": [{"methods": ["r²SCAN in ABINIT"]}, {"methods": ["r²SCAN-L in VASP"], "why": "Our set-up doesn't run it."}, {"methods": ["OFR2 in VASP"], "why": "Our set-up doesn't run it."}, {"methods": ["linear response for U and V in r²SCAN"], "why": "Our set-up doesn't run it: At this cell's size and symmetry, the linear response could outlast the time that a run is given here."}], "notes_on_the_results": {"notes_on_several_methods": [{"methods": ["AM05", "BLYP", "PBE", "revPBE", "RPBE", "B3LYP"], "note": "Its relaxation moved far from the starting structure, so its bonding may differ from the real crystal's."}]}}